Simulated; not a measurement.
{"formula": "Mn2VGa", "space_group": "P4/mmm", "property": "Bader charges", "method": {"name": "r²SCAN, with Bader's analysis of the density", "program": "our DFT code", "known_error": "In our tests on over 100 crystals, our DFT code's and VASP's mean charges of an element differed by 0.01 e in the median, and by about 0.3 e at most, in perchlorates, where our DFT code's match a calculation with all the electrons."}, "notes": ["A Bader charge is not an oxidation state: in a salt it's usually smaller, and in an alloy it also counts how the atoms share the space.", "Our own script averages the atoms' charges, and gives any maximum of the density on a bond between two like atoms of a non-metal or metalloid to those atoms.", "Electrons between the atoms, as in an electride, count as an atom's unless the density has a maximum there.", "The remaining notes are on the crystal's structure and ground state.", "r²SCAN can give a metal moments that are too large, or that the real one lacks, and can choose the wrong order.", "r²SCAN's large moments on Mn made several metals' volumes over 5% too large in our tests."], "values": {"mean_charges_e": {"Mn": -0.02, "V": 0.59, "Ga": -0.55}, "mean_basin_volumes_Å3": {"Mn": 13.6, "V": 12.1, "Ga": 16.0}}, "structure": {"cell": {"a": 4.232, "c": 3.094}, "sites": [["Mn", "2e", 0, 0.5, 0.5], ["V", "1a", 0, 0, 0], ["Ga", "1c", 0.5, 0.5, 0]], "relaxed_in": "r²SCAN", "starting_structure": "a calculated one from the Open Quantum Materials Database"}, "ground_state": {"method": "r²SCAN", "program": "our DFT code", "energy_above_hull_meV_per_atom": 21, "magnetic_order": "ferrimagnetic"}, "notes_on_the_results": {"notes": ["The remaining notes are on the crystal's structure and ground state.", "The crystal lies 21 meV per atom above another structure of this formula, one from the Materials Project in space group Fm-3m."]}, "run_times": {"this_property": ["Our DFT code, r²SCAN single point with Bader charges (4 atoms, 3,630 k-points, spin-polarised): 70 s on 4 vCPUs (AMD EPYC)."]}}